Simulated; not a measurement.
{"material": "amorphous SiO₂ on SiGe", "family": "amorphous insulators on silicon, germanium and other cubic channels", "design": {"channel": "SiGe", "host": "Si", "guest": null, "share": 0.4, "nitrogen": 0}, "what": "one periodic stack of amorphous SiO₂ and SiGe(001), with two interfaces", "formula": "Ge44O106Si89", "method": "A stack is periodic, with two abrupt interfaces on SiGe(001), and has no native oxide, interlayer, hydrogen or fixed charge. The insulator has just enough extra anions to take the electrons of the faces' cut bonds. The channel is an unstrained, ordered cell of eight atoms, and not a random alloy. The insulator was melted and quenched between the faces by the learned potential PET-MAD, with every mass set to 25 u, under restraints that keep the channel whole, its back bonds free of anions, the anions apart and the film unpolarised. Then r²SCAN relaxed it for up to about eight steps at one k-point, with the channel's inner planes held, and lined up the two sides by the potentials at their atoms. The insulator's edges are medians over 6 cells of the glass alone, which PET-MAD quenched and r²SCAN relaxed. They are from PBE0 with 1/ε∞ of exact exchange, in one snapshot of PET-MAD's zero-point and 300 K vibrations. The channel's edges are HSE06's at r²SCAN's lattice, with the valence edge raised as spin–orbit coupling raises r²SCAN's. The code is our DFT code, but for the channel's lattice and spin–orbit shift and the glass's ε∞, which are VASP's.", "check_against_measurements": {"summary": "This method failed its check, against internal photoemission from one group on 12 channels and photoemission from seven groups on silicon. Between channels, a change in the insulator's conduction edge over the channel's valence edge was 0.68 eV off (root mean square), where 0.5 was allowed and predicting no change gives 0.70. A change of insulator was 0.69 eV off for electrons, against 0.64, and 0.87 for holes, against 0.92. Without silica, both were about twice as far off as predicting no change. Against internal photoemission, the conduction edges of insulators other than silica lay 0.5 eV too low on silicon, on average, and 0.5 eV too high on germanium. Barriers for holes were 0.7 eV too high on average, and Al₂O₃'s and HfO₂'s on silicon 0.9 to 2.3 eV too high. Nine of the alloy channels weren't compared, SiGe among them. The channel's gap, which the barrier for electrons subtracts, is unchecked, as are the density, the permittivity and the bonds.", "properties": {}}, "caveats": ["The potential feels no long-range field, and it sets where the ions near the interface end up, and so the interface's dipole. Melting eight pairs again in r²SCAN moved their mean barriers by up to 0.7 eV, and the standard errors leave that out.", "A stack has a gap if r²SCAN gives it over 0.3 eV at its one k-point. The others are averaged in, and the mean is unsound if they are the majority.", "By our own rule, a cell is partly crystallised if its cations' strongest Bragg peak is over half a perfect crystal's. Glassy ones have 0.15 to 0.4 of it, and some lie between.", "The hybrid's gaps of these glasses can miss those of real films by about 2 eV either way. Silica's is 9.9 eV against a measured 8.9 (Afanas'ev and Stesmans, 2000)."], "this_stack": {"electron_barrier_ev": 3.589, "hole_barrier_ev": 5.36, "r2scan_gap_at_one_k_point_ev": 0.168}, "mean_of_all_stacks": {"electron_barrier_ev": 3.876, "hole_barrier_ev": 5.073, "percent_with_a_gap": 80.0}, "partly_crystallised": false, "strongest_bragg_peak_of_the_cations": 0.212, "mean_atom_of_the_channel_faces": {"bonds_to_insulator_anions": 2.0, "bonds_to_insulator_cations": 0.0, "bonds_along_the_face": 0.0, "share_with_under_four_bonds": 0.125}, "largest_force_left_ev_angstrom": 0.046, "quench_ps": 13.8, "structure_from_learned_potential": {"lattice_angstrom": [[11.106, 0.0, 0.0], [0.0, 11.106, 0.0], [0.0, 0.0, 32.51]], "sites_fractional": [["Si", 0.9861, 0.0145, 0.4352], ["Ge", 0.2808, 0.279, 0.4162], ["Si", 0.9431, 0.502, 0.4406], ["Ge", 0.2803, 0.7841, 0.4218], ["Si", 0.4844, 0.9919, 0.4296], ["Ge", 0.7799, 0.2672, 0.4287], ["Si", 0.4879, 0.4944, 0.4198], ["Ge", 0.7865, 0.7902, 0.4289], ["Si", 0.1149, 0.3892, 0.385], ["Ge", 0.3918, 0.1245, 0.3814], ["Si", 0.1201, 0.896, 0.3896], ["Ge", 0.3814, 0.6319, 0.379], ["Si", 0.6353, 0.3831, 0.3856], ["Ge", 0.8885, 0.1321, 0.3838], ["Si", 0.6262, 0.8855, 0.3883], ["Ge", 0.8835, 0.6303, 0.3858], ["Si", 0.0114, 0.2558, 0.3413], ["Ge", 0.2507, 0.0051, 0.3423], ["Si", 0.0104, 0.7563, 0.3443], ["Ge", 0.2441, 0.502, 0.3408], ["Si", 0.5144, 0.2553, 0.3417], ["Ge", 0.7506, 0.0061, 0.3434], ["Si", 0.5133, 0.7593, 0.3418], ["Ge", 0.7532, 0.5084, 0.3419], ["Si", 0.1223, 0.125, 0.2989], ["Ge", 0.3778, 0.375, 0.2989], ["Si", 0.1223, 0.625, 0.2989], ["Ge", 0.3778, 0.875, 0.2989], ["Si", 0.6223, 0.125, 0.2989], ["Ge", 0.8778, 0.375, 0.2989], ["Si", 0.6223, 0.625, 0.2989], ["Ge", 0.8778, 0.875, 0.2989], ["Si", 0.0027, 0.0, 0.2562], ["Ge", 0.2472, 0.25, 0.2562], ["Si", 0.0027, 0.5, 0.2562], ["Ge", 0.2472, 0.75, 0.2562], ["Si", 0.5027, 0.0, 0.2562], ["Ge", 0.7472, 0.25, 0.2562], ["Si", 0.5027, 0.5, 0.2562], ["Ge", 0.7472, 0.75, 0.2562], ["Si", 0.1223, 0.375, 0.2135], ["Ge", 0.3778, 0.125, 0.2135], ["Si", 0.1223, 0.875, 0.2135], ["Ge", 0.3778, 0.625, 0.2135], ["Si", 0.6223, 0.375, 0.2135], ["Ge", 0.8778, 0.125, 0.2135], ["Si", 0.6223, 0.875, 0.2135], ["Ge", 0.8778, 0.625, 0.2135], ["Si", 0.0027, 0.25, 0.1708], ["Ge", 0.2472, 0.0, 0.1708], ["Si", 0.0027, 0.75, 0.1708], ["Ge", 0.2472, 0.5, 0.1708], ["Si", 0.5027, 0.25, 0.1708], ["Ge", 0.7472, 0.0, 0.1708], ["Si", 0.5027, 0.75, 0.1708], ["Ge", 0.7472, 0.5, 0.1708], ["Si", 0.1223, 0.125, 0.1281], ["Ge", 0.3778, 0.375, 0.1281], ["Si", 0.1223, 0.625, 0.1281], ["Ge", 0.3778, 0.875, 0.1281], ["Si", 0.6223, 0.125, 0.1281], ["Ge", 0.8778, 0.375, 0.1281], ["Si", 0.6223, 0.625, 0.1281], ["Ge", 0.8778, 0.875, 0.1281], ["Si", 0.0035, 0.9958, 0.087], ["Ge", 0.2442, 0.253, 0.0844], ["Si", 0.0025, 0.5015, 0.0805], ["Ge", 0.2525, 0.745, 0.0856], ["Si", 0.4954, 0.0026, 0.0867], ["Ge", 0.7516, 0.246, 0.0845], ["Si", 0.5001, 0.5015, 0.0873], ["Ge", 0.7549, 0.7434, 0.0832], ["Si", 0.1251, 0.3734, 0.0375], ["Ge", 0.3828, 0.1354, 0.042], ["Si", 0.1253, 0.8718, 0.0461], ["Ge", 0.3793, 0.6183, 0.0421], ["Si", 0.6133, 0.3723, 0.0458], ["Ge", 0.8867, 0.1179, 0.0419], ["Si", 0.6064, 0.8635, 0.0487], ["Ge", 0.8907, 0.6315, 0.0311], ["Si", 0.0533, 0.2607, 0.9789], ["Ge", 0.2203, 0.0293, 0.0075], ["Si", 0.0511, 0.7611, 0.9886], ["Ge", 0.3109, 0.4432, 0.0034], ["Si", 0.5384, 0.223, 0.9993], ["Ge", 0.729, 0.9924, 0.0098], ["Si", 0.515, 0.7297, 0.9998], ["Ge", 0.7123, 0.5129, 0.0013], ["O", 0.5626, 0.3816, 0.8417], ["O", 0.5244, 0.5766, 0.4593], ["O", 0.108, 0.1274, 0.9858], ["O", 0.198, 0.2724, 0.8419], ["O", 0.0224, 0.0083, 0.7474], ["O", 0.199, 0.1923, 0.7379], ["O", 0.0514, 0.0545, 0.6572], ["O", 0.7462, 0.8709, 0.9723], ["O", 0.6327, 0.7877, 0.9031], ["O", 0.8509, 0.5403, 0.4775], ["Si", 0.9848, 0.9134, 0.9133], ["Si", 0.8142, 0.0967, 0.8912], ["O", 0.8898, 0.7997, 0.7252], ["O", 0.2308, 0.0384, 0.8409], ["Si", 0.6127, 0.7419, 0.8558], ["O", 0.7919, 0.5673, 0.7326], ["O", 0.1719, 0.0806, 0.538], ["O", 0.8848, 0.6477, 0.5475], ["Si", 0.983, 0.5524, 0.5653], ["Si", 0.5498, 0.0355, 0.5824], ["Si", 0.5945, 0.222, 0.7427], ["O", 0.7937, 0.2361, 0.9041], ["O", 0.7822, 0.9795, 0.7658], ["O", 0.5451, 0.2712, 0.5128], ["O", 0.4493, 0.2128, 0.7382], ["O", 0.1425, 0.6835, 0.9594], ["O", 0.2824, 0.0355, 0.6807], ["O", 0.6341, 0.0725, 0.5431], ["Si", 0.2377, 0.4997, 0.7793], ["O", 0.6653, 0.6049, 0.8531], ["O", 0.33, 0.2988, 0.5433], ["Si", 0.1392, 0.5668, 0.6962], ["Si", 0.3162, 0.7368, 0.5367], ["O", 0.3188, 0.8572, 0.7385], ["O", 0.0053, 0.6154, 0.7011], ["Si", 0.3861, 0.9151, 0.9393], ["O", 0.4819, 0.0249, 0.9379], ["O", 0.4956, 0.2536, 0.9523], ["O", 0.2372, 0.688, 0.4963], ["Si", 0.0526, 0.1524, 0.5217], ["O", 0.1102, 0.4447, 0.7956], ["O", 0.7122, 0.5352, 0.5946], ["O", 0.7365, 0.1922, 0.4759], ["O", 0.473, 0.7288, 0.8434], ["O", 0.5388, 0.0628, 0.469], ["O", 0.9416, 0.1774, 0.5543], ["Si", 0.8972, 0.2845, 0.5864], ["Si", 0.2921, 0.1678, 0.8505], ["O", 0.5839, 0.6951, 0.6402], ["O", 0.7521, 0.2954, 0.5939], ["Si", 0.0569, 0.1537, 0.7468], ["O", 0.6094, 0.6281, 0.9833], ["O", 0.2018, 0.2224, 0.634], ["O", 0.2514, 0.4496, 0.4863], ["O", 0.2528, 0.4516, 0.6145], ["O", 0.2209, 0.9907, 0.6075], ["O", 0.0572, 0.6011, 0.6048], ["O", 0.6634, 0.5952, 0.5229], ["O", 0.7667, 0.4381, 0.8018], ["O", 0.4017, 0.3814, 0.4279], ["Si", 0.1623, 0.5619, 0.4916], ["Si", 0.2117, 0.5937, 0.926], ["O", 0.6462, 0.4558, 0.6561], ["O", 0.5965, 0.1024, 0.6248], ["O", 0.3073, 0.5739, 0.8148], ["Si", 0.078, 0.3213, 0.8197], ["O", 0.3184, 0.3859, 0.7654], ["O", 0.005, 0.8744, 0.9613], ["O", 0.2647, 0.9492, 0.9635], ["O", 0.449, 0.8011, 0.9622], ["O", 0.62, 0.1958, 0.7919], ["O", 0.6649, 0.3484, 0.7326], ["O", 0.8035, 0.057, 0.8432], ["O", 0.5303, 0.3539, 0.5904], ["O", 0.7664, 0.76, 0.4822], ["O", 0.864, 0.8367, 0.9007], ["Si", 0.333, 0.687, 0.8448], ["Si", 0.6747, 0.0599, 0.6659], ["Si", 0.2765, 0.0074, 0.5624], ["O", 0.6451, 0.1241, 0.9941], ["O", 0.0891, 0.5398, 0.5323], ["Si", 0.7886, 0.9372, 0.8146], ["O", 0.3844, 0.8911, 0.4435], ["O", 0.5558, 0.8923, 0.5943], ["O", 0.9468, 0.0546, 0.9086], ["Si", 0.1897, 0.0798, 0.645], ["Si", 0.4671, 0.3488, 0.5455], ["O", 0.1018, 0.8853, 0.8866], ["Si", 0.9439, 0.1511, 0.6653], ["O", 0.1014, 0.2883, 0.5144], ["Si", 0.2026, 0.5917, 0.6133], ["O", 0.2141, 0.6409, 0.6604], ["O", 0.333, 0.3326, 0.6858], ["O", 0.8173, 0.0823, 0.6597], ["O", 0.343, 0.8963, 0.8927], ["O", 0.2733, 0.2194, 0.4672], ["O", 0.891, 0.9073, 0.441], ["O", 0.0973, 0.3157, 0.9346], ["O", 0.9362, 0.4171, 0.5719], ["O", 0.9047, 0.2638, 0.9755], ["O", 0.8039, 0.6586, 0.6618], ["O", 0.4549, 0.7149, 0.5236], ["Si", 0.5425, 0.2382, 0.832], ["Si", 0.7354, 0.8729, 0.9227], ["O", 0.4058, 0.1981, 0.8214], ["O", 0.2914, 0.8781, 0.5403], ["Si", 0.2417, 0.3127, 0.5038], ["Si", 0.5555, 0.8373, 0.641], ["Si", 0.6159, 0.1491, 0.5004], ["O", 0.2101, 0.58, 0.739], ["O", 0.6381, 0.127, 0.7079], ["Si", 0.4746, 0.1559, 0.9155], ["O", 0.0721, 0.5677, 0.4529], ["O", 0.0132, 0.0823, 0.4792], ["Si", 0.6422, 0.4917, 0.823], ["Si", 0.8216, 0.3331, 0.9403], ["O", 0.3387, 0.1722, 0.8979], ["O", 0.2466, 0.7976, 0.8305], ["O", 0.1096, 0.529, 0.898], ["O", 0.7084, 0.4017, 0.9601], ["O", 0.2873, 0.4989, 0.9524], ["Si", 0.3213, 0.2776, 0.7323], ["Si", 0.2271, 0.9071, 0.8622], ["O", 0.126, 0.4268, 0.68], ["O", 0.5658, 0.1722, 0.8765], ["O", 0.4218, 0.8566, 0.6603], ["O", 0.6831, 0.8436, 0.8282], ["O", 0.0212, 0.2191, 0.7897], ["Si", 0.6892, 0.5936, 0.6405], ["O", 0.4109, 0.0665, 0.5681], ["O", 0.9126, 0.3578, 0.4397], ["O", 0.4584, 0.4859, 0.5306], ["Si", 0.3393, 0.9103, 0.6964], ["O", 0.9191, 0.8674, 0.8058], ["Si", 0.0311, 0.4087, 0.9024], ["Si", 0.6593, 0.4008, 0.6082], ["Si", 0.7084, 0.4704, 0.756], ["O", 0.3, 0.6558, 0.8928], ["O", 0.9698, 0.2073, 0.7105], ["Si", 0.228, 0.3569, 0.6524], ["Si", 0.5265, 0.5952, 0.5089], ["Si", 0.9136, 0.9115, 0.757], ["O", 0.9937, 0.3515, 0.8586], ["O", 0.6498, 0.915, 0.6688], ["O", 0.9523, 0.2568, 0.6313], ["O", 0.5894, 0.5351, 0.7776], ["O", 0.7137, 0.0147, 0.9137], ["O", 0.9032, 0.4428, 0.923], ["Si", 0.7938, 0.6391, 0.5082], ["O", 0.2777, 0.6672, 0.5788], ["Si", 0.8716, 0.6638, 0.7064]]}, "structure_after_r2scan": {"lattice_angstrom": [[11.106, 0.0, 0.0], [0.0, 11.106, 0.0], [0.0, 0.0, 32.51]], "sites_fractional": [["Si", 0.9759, 0.0117, 0.4336], ["Ge", 0.2741, 0.2813, 0.4153], ["Si", 0.9199, 0.5012, 0.4408], ["Ge", 0.2775, 0.7874, 0.4174], ["Si", 0.4774, 0.9922, 0.4277], ["Ge", 0.7689, 0.2663, 0.4281], ["Si", 0.4816, 0.4934, 0.4203], ["Ge", 0.7757, 0.7896, 0.4277], ["Si", 0.1097, 0.3936, 0.386], ["Ge", 0.3844, 0.1274, 0.3812], ["Si", 0.1135, 0.8955, 0.3892], ["Ge", 0.3766, 0.6292, 0.3782], ["Si", 0.6288, 0.3835, 0.3857], ["Ge", 0.8818, 0.1345, 0.3834], ["Si", 0.6209, 0.886, 0.3877], ["Ge", 0.8733, 0.6313, 0.3859], ["Si", 0.0109, 0.2571, 0.3415], ["Ge", 0.2488, 0.0021, 0.3418], ["Si", 0.0063, 0.7532, 0.3442], ["Ge", 0.2408, 0.4976, 0.3402], ["Si", 0.5114, 0.2542, 0.3413], ["Ge", 0.7491, 0.0041, 0.3426], ["Si", 0.5106, 0.758, 0.3414], ["Ge", 0.7499, 0.5053, 0.3414], ["Si", 0.1223, 0.125, 0.2989], ["Ge", 0.3778, 0.375, 0.2989], ["Si", 0.1223, 0.625, 0.2989], ["Ge", 0.3778, 0.875, 0.2989], ["Si", 0.6223, 0.125, 0.2989], ["Ge", 0.8778, 0.375, 0.2989], ["Si", 0.6223, 0.625, 0.2989], ["Ge", 0.8778, 0.875, 0.2989], ["Si", 0.0027, 0.0, 0.2562], ["Ge", 0.2472, 0.25, 0.2562], ["Si", 0.0027, 0.5, 0.2562], ["Ge", 0.2472, 0.75, 0.2562], ["Si", 0.5027, 0.0, 0.2562], ["Ge", 0.7472, 0.25, 0.2562], ["Si", 0.5027, 0.5, 0.2562], ["Ge", 0.7472, 0.75, 0.2562], ["Si", 0.1223, 0.375, 0.2135], ["Ge", 0.3778, 0.125, 0.2135], ["Si", 0.1223, 0.875, 0.2135], ["Ge", 0.3778, 0.625, 0.2135], ["Si", 0.6223, 0.375, 0.2135], ["Ge", 0.8778, 0.125, 0.2135], ["Si", 0.6223, 0.875, 0.2135], ["Ge", 0.8778, 0.625, 0.2135], ["Si", 0.0027, 0.25, 0.1708], ["Ge", 0.2472, 0.0, 0.1708], ["Si", 0.0027, 0.75, 0.1708], ["Ge", 0.2472, 0.5, 0.1708], ["Si", 0.5027, 0.25, 0.1708], ["Ge", 0.7472, 0.0, 0.1708], ["Si", 0.5027, 0.75, 0.1708], ["Ge", 0.7472, 0.5, 0.1708], ["Si", 0.1223, 0.125, 0.1281], ["Ge", 0.3778, 0.375, 0.1281], ["Si", 0.1223, 0.625, 0.1281], ["Ge", 0.3778, 0.875, 0.1281], ["Si", 0.6223, 0.125, 0.1281], ["Ge", 0.8778, 0.375, 0.1281], ["Si", 0.6223, 0.625, 0.1281], ["Ge", 0.8778, 0.875, 0.1281], ["Si", 0.0066, 0.9935, 0.0866], ["Ge", 0.2427, 0.2538, 0.0845], ["Si", 0.0007, 0.5018, 0.0804], ["Ge", 0.2539, 0.7435, 0.0861], ["Si", 0.4933, 0.0039, 0.0869], ["Ge", 0.7485, 0.2507, 0.0847], ["Si", 0.4978, 0.5027, 0.0872], ["Ge", 0.7538, 0.7441, 0.0831], ["Si", 0.1222, 0.3749, 0.038], ["Ge", 0.3789, 0.1339, 0.0414], ["Si", 0.1243, 0.8644, 0.0458], ["Ge", 0.3727, 0.6142, 0.0415], ["Si", 0.608, 0.371, 0.0454], ["Ge", 0.8692, 0.1046, 0.0454], ["Si", 0.601, 0.8613, 0.0496], ["Ge", 0.8858, 0.6295, 0.0306], ["Si", 0.0454, 0.2562, 0.9825], ["Ge", 0.2157, 0.0239, 0.0089], ["Si", 0.0419, 0.7543, 0.9896], ["Ge", 0.3116, 0.4329, 0.0027], ["Si", 0.5322, 0.2236, 0.9989], ["Ge", 0.7154, 0.9903, 0.0085], ["Si", 0.5085, 0.7279, 0.001], ["Ge", 0.7065, 0.5127, 0.002], ["O", 0.5469, 0.3765, 0.8404], ["O", 0.5176, 0.579, 0.4593], ["O", 0.0952, 0.1213, 0.9912], ["O", 0.1879, 0.2681, 0.8405], ["O", 0.008, 0.0034, 0.7472], ["O", 0.1837, 0.189, 0.7375], ["O", 0.0299, 0.0454, 0.6558], ["O", 0.7338, 0.8683, 0.9715], ["O", 0.6217, 0.779, 0.9027], ["O", 0.8133, 0.5309, 0.4746], ["Si", 0.9738, 0.9054, 0.9143], ["Si", 0.8034, 0.0907, 0.8918], ["O", 0.8737, 0.7941, 0.7259], ["O", 0.2172, 0.0347, 0.8427], ["Si", 0.5994, 0.7371, 0.8552], ["O", 0.7807, 0.558, 0.7326], ["O", 0.1545, 0.0772, 0.5386], ["O", 0.8762, 0.6374, 0.5434], ["Si", 0.9695, 0.5435, 0.5645], ["Si", 0.5331, 0.0329, 0.5807], ["Si", 0.5792, 0.2152, 0.7419], ["O", 0.784, 0.2281, 0.907], ["O", 0.7687, 0.9769, 0.7658], ["O", 0.5293, 0.2696, 0.511], ["O", 0.4338, 0.213, 0.7382], ["O", 0.1307, 0.6751, 0.9598], ["O", 0.2547, 0.02, 0.683], ["O", 0.6186, 0.0734, 0.5424], ["Si", 0.2185, 0.4972, 0.7796], ["O", 0.6518, 0.6003, 0.8506], ["O", 0.3131, 0.3005, 0.5415], ["Si", 0.1203, 0.5611, 0.6959], ["Si", 0.296, 0.7319, 0.5371], ["O", 0.3359, 0.8521, 0.7393], ["O", 0.9871, 0.6127, 0.6985], ["Si", 0.3768, 0.9137, 0.9399], ["O", 0.4724, 0.0236, 0.9375], ["O", 0.4889, 0.2524, 0.9516], ["O", 0.2177, 0.6825, 0.4973], ["Si", 0.0368, 0.1479, 0.5208], ["O", 0.0928, 0.4411, 0.7971], ["O", 0.7029, 0.5293, 0.5946], ["O", 0.7247, 0.1923, 0.4758], ["O", 0.4597, 0.7238, 0.8428], ["O", 0.5287, 0.0605, 0.4681], ["O", 0.9249, 0.1721, 0.5533], ["Si", 0.88, 0.2778, 0.5856], ["Si", 0.2807, 0.1636, 0.8508], ["O", 0.5651, 0.6906, 0.6367], ["O", 0.735, 0.2893, 0.5939], ["Si", 0.0421, 0.1494, 0.7466], ["O", 0.6052, 0.6291, 0.9837], ["O", 0.1835, 0.2137, 0.6367], ["O", 0.2298, 0.4458, 0.4824], ["O", 0.2304, 0.4432, 0.6145], ["O", 0.2072, 0.9861, 0.608], ["O", 0.0369, 0.5947, 0.6052], ["O", 0.6456, 0.6073, 0.5256], ["O", 0.7518, 0.4291, 0.8011], ["O", 0.3968, 0.3803, 0.4302], ["Si", 0.143, 0.5571, 0.4925], ["Si", 0.2027, 0.5863, 0.9266], ["O", 0.6232, 0.4526, 0.6546], ["O", 0.5766, 0.0977, 0.6241], ["O", 0.2911, 0.572, 0.8141], ["Si", 0.0644, 0.3154, 0.8204], ["O", 0.2993, 0.3843, 0.765], ["O", 0.9941, 0.8672, 0.9621], ["O", 0.2541, 0.9526, 0.9623], ["O", 0.4405, 0.802, 0.964], ["O", 0.6063, 0.1897, 0.791], ["O", 0.6545, 0.3387, 0.731], ["O", 0.7938, 0.0552, 0.8431], ["O", 0.5148, 0.3533, 0.5881], ["O", 0.7567, 0.7588, 0.4812], ["O", 0.8538, 0.8286, 0.9009], ["Si", 0.319, 0.6836, 0.8446], ["Si", 0.6556, 0.0541, 0.6647], ["Si", 0.259, 0.003, 0.5623], ["O", 0.6412, 0.1259, 0.9921], ["O", 0.0854, 0.5256, 0.5357], ["Si", 0.7751, 0.9351, 0.8148], ["O", 0.3777, 0.8903, 0.4417], ["O", 0.5418, 0.8892, 0.5916], ["O", 0.9348, 0.0465, 0.9096], ["Si", 0.17, 0.0702, 0.6459], ["Si", 0.451, 0.3482, 0.5431], ["O", 0.0914, 0.8785, 0.8877], ["Si", 0.9262, 0.1454, 0.6646], ["O", 0.0857, 0.283, 0.5131], ["Si", 0.1831, 0.5844, 0.6129], ["O", 0.1971, 0.6327, 0.6602], ["O", 0.3168, 0.3303, 0.6856], ["O", 0.7976, 0.0805, 0.6596], ["O", 0.3338, 0.8905, 0.8933], ["O", 0.2604, 0.2164, 0.4659], ["O", 0.8822, 0.9044, 0.4401], ["O", 0.0879, 0.3028, 0.9367], ["O", 0.9184, 0.4099, 0.5708], ["O", 0.8954, 0.2567, 0.9792], ["O", 0.7797, 0.6565, 0.6629], ["O", 0.4347, 0.7142, 0.5235], ["Si", 0.5296, 0.2322, 0.8313], ["Si", 0.7241, 0.8655, 0.922], ["O", 0.3937, 0.1896, 0.821], ["O", 0.2699, 0.873, 0.5409], ["Si", 0.2248, 0.3102, 0.5017], ["Si", 0.5395, 0.8334, 0.638], ["Si", 0.6029, 0.1486, 0.4992], ["O", 0.1864, 0.5772, 0.7395], ["O", 0.6159, 0.1171, 0.7071], ["Si", 0.4653, 0.1546, 0.9153], ["O", 0.0396, 0.5714, 0.4587], ["O", 0.0005, 0.0773, 0.4783], ["Si", 0.6274, 0.4854, 0.8215], ["Si", 0.8135, 0.3254, 0.9432], ["O", 0.3293, 0.1725, 0.8978], ["O", 0.2348, 0.7959, 0.8306], ["O", 0.1029, 0.5157, 0.8993], ["O", 0.701, 0.3986, 0.9612], ["O", 0.2848, 0.4964, 0.9523], ["Si", 0.305, 0.2759, 0.7322], ["Si", 0.2165, 0.9026, 0.8636], ["O", 0.1076, 0.4201, 0.681], ["O", 0.556, 0.1687, 0.8759], ["O", 0.4061, 0.8576, 0.6571], ["O", 0.6691, 0.8419, 0.8284], ["O", 0.007, 0.2153, 0.7896], ["Si", 0.6702, 0.5894, 0.6395], ["O", 0.3937, 0.0625, 0.5669], ["O", 0.9022, 0.355, 0.4399], ["O", 0.4434, 0.4854, 0.5283], ["Si", 0.3318, 0.904, 0.6963], ["O", 0.9046, 0.8635, 0.8059], ["Si", 0.0235, 0.3967, 0.9044], ["Si", 0.6431, 0.3968, 0.6071], ["Si", 0.6958, 0.4607, 0.755], ["O", 0.2851, 0.6518, 0.8923], ["O", 0.9554, 0.2006, 0.7098], ["Si", 0.2089, 0.3504, 0.653], ["Si", 0.5116, 0.5983, 0.5088], ["Si", 0.8988, 0.9071, 0.7572], ["O", 0.9834, 0.3393, 0.8606], ["O", 0.6346, 0.9085, 0.6663], ["O", 0.9358, 0.2509, 0.6306], ["O", 0.5758, 0.5257, 0.7756], ["O", 0.701, 0.0062, 0.9117], ["O", 0.8974, 0.4329, 0.9256], ["Si", 0.7759, 0.6357, 0.5066], ["O", 0.2602, 0.6619, 0.5795], ["Si", 0.8539, 0.6592, 0.7063]]}, "definitions": "The barrier for holes is the channel's valence edge less the insulator's, and that for electrons is the insulator's conduction edge less the channel's. By our own rule, the glass's valence edge passes over one filled level for every 20 anions, which in oxides usually puts it 0.2 to 0.7 eV under the highest, and with nitrogen can put it further. Its conduction edge passes over up to as many empty levels that are spread over fewer than ten atoms.", "run_times": ["r²SCAN and HSE06 on the channel's crystal in our DFT code (8 atoms): 40 s on 16 vCPUs (AMD EPYC).", "melt, quench and vibrations of the glass with PET-MAD, 6 runs (117 atoms): 2,438 to 2,602 s each on 4 vCPUs (AMD EPYC).", "r²SCAN relaxation of the glass in our DFT code, 6 runs (117 atoms): 114 to 294 s each on 16 vCPUs (AMD EPYC, Intel Xeon).", "levels of the glass in our DFT code, once with HSE06 and twice with dielectric-dependent PBE0, 6 runs (117 atoms): 205 to 374 s each on 16 vCPUs (AMD EPYC, Intel Xeon).", "melt and quench of the insulator on the channel with PET-MAD, 10 runs (239 atoms): 703 to 1,711 s each on 16 vCPUs (AMD EPYC, Intel Xeon).", "r²SCAN relaxation of the stack in our DFT code, 10 runs (239 atoms): 153 to 458 s each on 16 vCPUs (AMD EPYC, Intel Xeon)."]}